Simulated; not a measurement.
{"formula": "YbGa2", "space_group": "P6_3/mmc", "property": "optical response and colour of a metal", "method": {"name": "r²SCAN", "program": "our DFT code", "known_error": "In our tests on 21 metals, its reflectance near 633 nm missed the measured one by 4 percentage points in the median, but by 19 to 28 in copper, TiN and AuAl₂, and in an earlier test by 38 in VN."}, "notes": ["The spectrum is that of independent particles, without local fields or spin–orbit coupling. The free electrons' damping isn't calculated, but taken as 0.1 eV. The transitions between bands are smeared by 0.1 eV, and their lifetimes, which would smooth peaks and dips, are left out.", "A reflectance is a flat surface's at normal incidence, and the colour is that of its mirror reflection in daylight. They and ε are means over polarisations. The film is free-standing and has that mean ε, and the sunlight is AM1.5G. The sphere is far smaller than the wavelength, and a value for a range is a mean over photon energy.", "Correlation, which makes the electrons of a narrow f band heavier, is left out, so the real plasma energies are probably lower. r²SCAN misplaces the f levels of Yb, so the transitions from or to them are unreliable.", "The lowest plasmon is taken as the first energy at which ε₁ rises through zero with an ε₂ under 2, or under 5 if that zero is sharp. The strongest peak of energy loss can lie far higher. Over 8 eV ε₁ often grazes zero, so the plasmon can be many eV wide, and another zero could have counted. Its energy hasn't been tested against measurement.", "The remaining notes are on the crystal's structure and ground state.", "r²SCAN binds trivalent Yb too weakly, by about 0.6 eV for each Yb atom beyond its usual error, and divalent YbCl₂ by 0.4, in our tests against measurement. It also puts Yb's filled 4f levels too high, which narrows the gap of a compound of divalent Yb or closes it."], "caution": "The crystal's structure or ground state is in some doubt; see the notes after the results.", "values": {"unscreened_plasma_energy_of_free_electrons_eV": 2.37, "least_unscreened_plasma_energy_over_polarisations_eV": 1.5, "polarisation_of_plasmon_and_onset": "across c", "lowest_plasmon_eV": 13.76, "interband_onset_eV": null, "reflectance_percent": {"450 nm": 63, "550 nm": 65, "633 nm": 59, "650 nm": 57}, "permittivity_at_633_nm": {"ε1": 24, "ε2": 45}, "interband_ε2": {"0.5 eV": 36, "0.75 eV": 34, "1 eV": 33, "1.25 eV": 23, "1.5 eV": 15, "2 eV": 47, "3 eV": 15, "5 eV": 8.0}, "colour_CIELAB": {"L*": 84, "a*": -4, "b*": 1, "C*": 5}, "sunlight_absorbed_by_an_opaque_piece_percent": 43, "daylight_through_a_10_nm_film_percent": 10, "width_of_hyperbolic_range_eV": 0.0, "absorption_of_a_small_sphere_in_water_um2_per_um3": {"400 to 700 nm": 9.7, "700 to 1350 nm": 4.2}, "mean_interband_ε2_from_800_to_2500_nm": 29}, "structure": {"cell": {"a": 4.41, "c": 7.156}, "sites": [["Yb", "2b", 0, 0, 0.25], ["Ga", "4f", "1/3", "2/3", 0.0401]], "relaxed_in": "r²SCAN", "starting_structure": "a measured one from the Crystallography Open Database"}, "ground_state": {"method": "r²SCAN", "program": "our DFT code", "energy_above_hull_meV_per_atom": 0, "magnetic_order": "none"}, "notes_on_the_results": {"notes": ["The free electrons' plasma energy is 2.37 eV (2.7 across c and 1.5 along c). The plasmon is given for light polarised across c, where the crystal conducts best. That polarisation's ε₁ first rises through zero at 0.36 eV, but with an ε₂ of 50 that is too damped to count as a plasmon. The lowest zero that is sharp, or has little loss, is the plasmon at 13.76 eV.", "Up to 8 eV, the mean ε₂ of the transitions between bands has local peaks of 38 at 0.8 eV and 46 at 2.1 eV. For light polarised across c, the ε₂ of the transitions between bands is already over 1 at 0.3 eV, the lowest energy that is looked at, so no onset is given. A clear window, in which it stays under 1 just above the plasmon, is looked for only where the plasmon lies under 5 eV.", "At 633 nm, by axis, ε is 22 + 25i across c and 30 + 83i along c. Depending on the polarisation, it reflects 53% across c and 71% along c, a contrast of 17 points by the unrounded values.", "Between 0.5 and 5 eV, a small sphere of it in water absorbs with its most prominent peak at 1.39 eV, where its cross-section for each volume is 5.9 μm² per μm³ and ε is 4.8 + 16i for the polarisation that absorbs most. By 5 eV that cross-section has risen further, to 62. The sphere's plasmon needs ε₁ near −3.5 and a small ε₂.", "From 2.04 eV to 2.38 eV, ε₁ is negative for one polarisation and positive for another, and that is the widest of several such stretches. But to count as hyperbolic it has to be larger in size than ε₂ in both, and no such range is 0.05 eV wide. Within that stretch it comes nearest at 2.15 eV, where ε is 15 + 35i across c and −24 + 57i along c.", "The remaining notes are on the crystal's structure and ground state.", "Only estimates put some other structures of this formula higher, so one may still be lower. They rest partly on a stored DFT result in VASP's r²SCAN, shifted by a fit to the scale of our DFT code's r²SCAN, and partly on a structure that a learned potential relaxed, and DFT didn't.", "Spin–orbit coupling takes the ground state's density of states at the Fermi level from 0.29 to 1.92 per eV per atom. So large a change may come from a sharp peak, and is then unreliable."]}, "run_times": {"this_property": ["Our DFT code, r²SCAN single point with independent-particle optics (6 atoms, 600 k-points, 46 empty bands): 15 min on 4 vCPUs (AMD EPYC)."]}}